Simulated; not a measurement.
{"formula": "Mg6Ni7Al16", "space_group": "Fm-3m", "property": "optical response and colour of a metal", "method": {"name": "r²SCAN", "program": "dft", "known_error": "In our tests on 21 metals, its reflectance near 633 nm missed the measured one by 4 percentage points in the median, but by 19 to 28 in copper, TiN and AuAl₂, and in an earlier test by 38 in VN."}, "notes": ["The spectrum is that of independent particles, without local fields or spin–orbit coupling. The free electrons' damping isn't calculated, but taken as 0.1 eV. The transitions between bands are smeared by 0.1 eV, and their lifetimes, which would smooth peaks and dips, are left out.", "A reflectance is a flat surface's at normal incidence, and the colour is that of its mirror reflection in daylight. They and ε are means over polarisations. The film is free-standing and has that mean ε, and the sunlight is AM1.5G. The sphere is far smaller than the wavelength, and a value for a range is a mean over photon energy.", "The lowest plasmon is taken as the first energy at which ε₁ rises through zero with an ε₂ under 2, or under 5 if that zero is sharp. The strongest peak of energy loss can lie far higher. Over 8 eV ε₁ often grazes zero, so the plasmon can be many eV wide, and another zero could have counted. Its energy hasn't been tested against measurement."], "structure": {"cell": {"a": 11.96}, "sites": [["Mg", "24e", 0.3062, 0, 0], ["Ni", "4a", 0, 0, 0], ["Ni", "24d", 0, 0.25, 0.25], ["Al", "32f", 0.1177, 0.1177, 0.1177], ["Al", "32f", 0.3318, 0.3318, 0.3318]], "relaxed_in": "r²SCAN", "starting_structure": "a guess, made by putting other elements into another crystal's structure, and relaxing or resizing it with learned potentials"}, "values": {"unscreened_plasma_energy_of_free_electrons_eV": 3.25, "lowest_plasmon_eV": 16.17, "interband_onset_eV": null, "reflectance_percent": {"450 nm": 57, "550 nm": 61, "633 nm": 63, "650 nm": 63}, "permittivity_at_633_nm": {"ε1": -5.7, "ε2": 28}, "interband_ε2": {"0.5 eV": 66, "0.75 eV": 38, "1 eV": 45, "1.25 eV": 46, "1.5 eV": 47, "2 eV": 28, "3 eV": 17, "5 eV": 8.2}, "plasmonic_quality_−ε1/ε2_at_633_nm": 0.21, "colour_CIELAB": {"L*": 83, "a*": 0, "b*": 4, "C*": 4}, "sunlight_absorbed_by_an_opaque_piece_percent": 36, "daylight_through_a_10_nm_film_percent": 18, "absorption_of_a_small_sphere_in_water_um2_per_um3": {"400 to 700 nm": 13, "700 to 1350 nm": 3.2}, "mean_interband_ε2_from_800_to_2500_nm": 46}, "ground_state": {"method": "r²SCAN", "program": "dft", "energy_above_hull_meV_per_atom": 0, "magnetic_order": "none"}, "notes_on_the_results": {"notes": ["The mean ε₁ first rises through zero at 0.73 eV, but with an ε₂ of 40 that is too damped to count as a plasmon. The lowest zero that is sharp, or has little loss, is the plasmon at 16.17 eV.", "Up to 8 eV, the mean ε₂ of the transitions between bands has a local peak of 54 at 1.4 eV. It is already over 1 at 0.3 eV, the lowest energy that is looked at, so no onset is given. A clear window, in which it stays under 1 just above the plasmon, is looked for only where the plasmon lies under 5 eV.", "The absorption of a small sphere of it in water has no strong, clear peak between 0.5 and 5 eV, but rises to 58 μm² per μm³ by 5 eV. The sphere's plasmon needs ε₁ near −3.5 and a small ε₂."]}, "run_times": {"this_property": ["r²SCAN single point with independent-particle optics (29 atoms, 5×5×5 k-mesh, 283 bands, k·p interpolation between the k-points): 2.2 min on 4 vCPUs (AMD EPYC)."]}}